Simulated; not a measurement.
{"step": "N2H4* → NH2NH* + H*", "covered_by": "(CH3)3CN*, 5 in the cell, or 3.0 a nm²", "face": "Mo(321)", "about": "Part of a network of reactions for the thermal atomic layer deposition of Mo on itself. The slab was cut from the crystal at rev-vdW-DF2's lattice (a = 3.149 Å), and is 8.2 Å thick, with its lowest 45% of atoms held. It has narrow (110) terraces, between close-packed steps. In rev-vdW-DF2's tests of this slab with Cl, CO and an adatom, a finer k-mesh than the energies' moved an energy of adsorption by up to 0.02 eV (0.9%), a wider cell (where the site was the same) by 0.010 eV (0.5%), and more held layers by 0.007 eV (0.4%), where the percentages are of those energies' mean size.", "method": "Plane-wave PAW DFT in our DFT code. rev-vdW-DF2 made the structures and vibrations, from starts that learned potentials proposed, and r²SCAN+rVV10, optB88-vdW and RPBE are single points on those structures. optB88-vdW is close kin to rev-vdW-DF2, so their agreement shows little. RPBE has no dispersion, so it binds large fragments too weakly, to the slab and to each other. A star marks what is adsorbed. Energies are electronic, with no zero-point energy unless they say so. PET-MAD ran with D3 dispersion. The slab is Mo99, with its lowest 45 atoms held, in a cell of 1.67 nm² by 27.5 Å, with a dipole correction. Its k-mesh is 2×2 shifted for structures and 2×2 shifted for energies, which are extrapolated from a Gaussian smearing of 0.2 eV. Each energy had a search for lower electronic states. rev-vdW-DF2's also tested for a magnet, and the other methods have spin only where it found one. In a bond or a structure the slab's atoms are marked (s) and the layer's (l), and z is from the slab's highest atom under the layer alone. Atoms count as bonded within 1.22 times the sum of their covalent radii plus 0.1 Å, and hollows of different stacking aren't told apart. Wavenumbers are with the slab held still, so by the reduced mass the stretch of a bond to one of its atoms is too low, by up to about half where that atom is much the lighter. The layer is held still too, so the stretch of a heavy atom's bond to one of its light atoms can be several times too low. The layer's copies are spectators, and whatever the equation names is added to them. Every structure has that same count, which stay whole on the slab but are arranged anew, and its energy is taken against the layer alone, as its own search arranged it, which needn't be the lowest way. What is added can squeeze the spectators into the rest of a small cell, which can cost more than on a wide face at this coverage. Only a metal atom that is added, bare or in a complex, may bond to spectators, and not if one of its ligands is their like. Any other bond to one counts as another species, and so as another step. Whether such a layer would form, or last at a process's temperature, isn't tested here. Each reactant and product is at its lowest found, in a cell of its own with the whole layer.", "the_layer_alone_in_rev-vdW-DF2": {"copies_by_their_bonds": {"N to 3 Mo": 4, "N to 2 Mo": 1}}, "search": "The learned potential PET-MAD began 18 scans and 40 guesses with the bonds half made, tried tops in 64 further arrangements of the spectators, and refined the lowest. DFT tried 3 of its lowest paths, and a lower one may exist. Moves between sites, of the spectators too, are taken to be faster than the step.", "known_errors": ["Against 15 barriers of small molecules on Ru, Rh, Ir and NiAl, derived from measurements (three are those of functionals that match molecular beams, one of them RPBE), the mean absolute error was 0.41 eV (46% of the mean size) in rev-vdW-DF2, 0.50 (55%) in r²SCAN+rVV10, 0.35 (39%) in optB88-vdW and 0.16 (18%) in RPBE. On average rev-vdW-DF2 put the 7 from the gas 0.56 eV (77%) too low, the 5 splittings on the surface 0.29 eV (31%) too low and the 3 recombinations 0.28 eV (22%) too high. In rev-vdW-DF2, 29 differences between them of over 0.2 eV (0.87 on average) were 58% off, and 86% had the right sign. So rev-vdW-DF2 missed our pass mark (0.2 eV and 25%, with differences under 50% off and 85% right in sign). RPBE met it. Trends between faces are barely tested. No measured case had a halogen, a precursor or a large ligand, or was on Mo or a silicide.", "That check is of clean faces. Among spectators only two values were checked, water's binding among O on Ru and CO's barrier to burning among O on Rh (with 0.44 of a layer, against the measured 0.5), and the mean absolute error was 0.18 eV (20% of the mean size) in rev-vdW-DF2, 0.33 (37%) in r²SCAN+rVV10, 0.18 (21%) in optB88-vdW and 0.27 (30%) in RPBE. These are too few for a pass.", "A lower arrangement may exist. A fragment that is no step's reactant has seldom had such a start.", "Of 161 random states and tops on covered faces, a search twice as long from another seed found one lower by over 0.1 eV for 29 (18%), by 1.12 eV at most, and only a higher one for 25. It found one for 1 of the 2 that had none.", "In 14 random cases with no spin in the narrower cells, VASP's r²SCAN+rVV10 gave the saddles' heights over their two ends within 0.008 eV of this program's on average (1.0% of their mean size), and 0.04 eV at worst."], "outcome": "The top is a saddle that was converged on DFT's forces, with a negative curvature along its mode. DFT relaxations from its two sides gave the structures before and after it. Those could stop at 0.05 eV/Å, so either may be a shelf and no true minimum.", "top_above_the_reactants_eV": {"covered": {"rev-vdW-DF2": 0.57, "r²SCAN+rVV10": 0.61, "optB88-vdW": 0.62, "RPBE": 0.65, "range": "0.08 eV, 13% of their mean size (0.05 eV without RPBE)"}, "clean": {"rev-vdW-DF2": 0.6, "r²SCAN+rVV10": 0.65, "optB88-vdW": 0.66, "RPBE": 0.81}}, "top_above_the_free_molecule_eV": {"covered": {"rev-vdW-DF2": -1.04, "r²SCAN+rVV10": -1.18, "optB88-vdW": -1.01, "RPBE": 0.16, "range": "1.34 eV, 158% of their mean size (0.17 eV without RPBE)", "signs": "differ, but only by RPBE's"}, "clean": {"rev-vdW-DF2": -1.28, "r²SCAN+rVV10": -1.41, "optB88-vdW": -1.2, "RPBE": -0.33}}, "top_above_the_products_eV": {"covered": {"rev-vdW-DF2": 1.72, "r²SCAN+rVV10": 1.79, "optB88-vdW": 1.76, "RPBE": 1.6, "range": "0.19 eV, 11% of their mean size (0.07 eV without RPBE)"}, "clean": {"rev-vdW-DF2": 1.73, "r²SCAN+rVV10": 1.89, "optB88-vdW": 1.8, "RPBE": 1.84}}, "reaction_energy_eV": {"covered": {"rev-vdW-DF2": -1.15, "r²SCAN+rVV10": -1.19, "optB88-vdW": -1.14, "RPBE": -0.96, "range": "0.23 eV, 21% of their mean size (0.05 eV without RPBE)", "signs": "agree"}, "clean": {"rev-vdW-DF2": -1.14, "r²SCAN+rVV10": -1.24, "optB88-vdW": -1.15, "RPBE": -1.03}}, "rise_of_the_top_from_the_clean_face_eV": {"rev-vdW-DF2": 0.23, "r²SCAN+rVV10": 0.22, "optB88-vdW": 0.19, "RPBE": 0.49, "range": "0.30 eV, 106% of their mean size (0.04 eV without RPBE)", "signs": "agree"}, "rates": {"about": "By transition-state theory, at kT/h over the highest in free energy of the top and the two sides, with no tunnelling, diffusion or count of equivalent paths. Where two fragments meet, a constant is per site, and is to be multiplied by both coverages. The adsorbate's atoms vibrate harmonically on a rigid slab, with imaginary modes and those under 50 cm⁻¹ raised to that, which understates the entropy of what is loosely bound. They leave out the layer's own vibrations and the entropy of its arrangements.", "°C": [200, 300, 400], "forward": {"rev-vdW-DF2_zero_point_change_to_the_top_eV": -0.24, "rev-vdW-DF2_prefactor_over_the_top_at_300_°C_per_s": "1.3e+13", "log10_rate_constant_per_s": {"rev-vdW-DF2": [9.5, 10.2, 10.7], "r²SCAN+rVV10": [9.0, 9.8, 10.4], "optB88-vdW": [8.9, 9.7, 10.3], "RPBE": [8.6, 9.5, 10.1], "range": [0.9, 0.7, 0.6], "range_without_RPBE": [0.6, 0.5, 0.4]}}, "backward": {"rev-vdW-DF2_zero_point_change_to_the_top_eV": -0.11, "rev-vdW-DF2_prefactor_over_the_top_at_300_°C_per_s": "4.1e+13", "log10_rate_constant_per_s": {"rev-vdW-DF2": [-3.7, -0.6, 1.6], "r²SCAN+rVV10": [-4.5, -1.2, 1.1], "optB88-vdW": [-4.1, -0.9, 1.3], "RPBE": [-2.5, 0.4, 2.5], "range": [2.0, 1.6, 1.4], "range_without_RPBE": [0.8, 0.6, 0.5]}}, "from_the_gas": {"about": "Of an ideal gas that is trapped at every collision, and then either leaves or takes this step, on 15 sites a nm². It assumes a free way to where the path begins, which may be a ready hole in the layer, so the real chance may be orders of magnitude lower.", "collisions_per_site_and_s_at_10_Pa": [14000.0, 13000.0, 12000.0], "log10_chance_per_collision_if_the_way_in_is_free": {"rev-vdW-DF2": [0.0, 0.0, 0.0], "r²SCAN+rVV10": [0.0, 0.0, 0.0], "optB88-vdW": [0.0, 0.0, 0.0], "RPBE": [-4.3, -4.1, -4.0], "range": [4.3, 4.1, 4.0], "range_without_RPBE": [0.0, 0.0, 0.0]}}}, "in_rev-vdW-DF2": {"apart": {"N2H4*": "N to 1 Mo (×2)", "H*": "H to 2 Mo", "NH2NH*": "N to 2 Mo; N to 1 Mo"}, "along_the_path": {"before": {"eV_against_the_top_on_the_structures_mesh": -0.57, "parting_N4–H6_Å": 1.04, "bonded": "N to 1 Mo (×2)"}, "top": {"eV_against_the_top_on_the_structures_mesh": 0.0, "parting_N4–H6_Å": 1.44, "bonded": "N to 1 Mo (×2); H to 1 Mo"}, "after": {"eV_against_the_top_on_the_structures_mesh": -1.4, "parting_N4–H6_Å": 2.86, "bonded": "N to 1 Mo; N to 2 Mo; H to 3 Mo"}}, "at_the_top": {"bonds_to_the_slab_Å": {"N1–Mo(s)": [2.27], "N4–Mo(s)": [2.15], "H6–Mo(s)": [2.07]}, "own_bonds_Å": {"N1–H2": 1.03, "N1–H3": 1.03, "N1–N4": 1.44, "N4–H5": 1.03}, "bader_charge_e": -0.37, "bader_charges_e": {"N1": -0.74, "H2": 0.36, "H3": 0.39, "N4": -0.75, "H5": 0.35, "H6": 0.03}, "work_function_eV": {"the_layer_alone": 3.45, "with_it": 3.19}, "wavenumbers_cm-1": "1324i 113 176 216 356 395 450 517 755 928 983 1053 1193 1310 1539 3263 3328 3341", "to_the_nearest_spectators_Å": ["H5–H(l) 2.26", "H3–C(l) 2.30", "H2–H(l) 2.49"], "structure_Å": "N1 0.00 0.00 1.75; H2 -0.03 -0.50 2.65; H3 -0.81 0.64 1.70; N4 1.24 0.70 1.60; H5 1.45 1.31 2.40; H6 1.11 1.50 0.42; Mo(s) 0.05 -1.35 -0.07; Mo(s) 2.42 -0.03 -0.04; H(l) -0.24 2.81 2.40; C(l) -2.87 1.44 2.33; H(l) -1.46 -2.45 3.21"}}, "notes": ["Some of the clean face's values are from a cell of another width."], "doubts": ["The barrier to getting through the layer from the gas has no estimate here, and may be what limits this step."], "run_times": ["a search for a fragment's layers with the learned potential PET-MAD (225 atoms): 6,111 s on 16 vCPUs (AMD EPYC).", "anneals by molecular dynamics, and relaxations with a learned potential, and not DFT (169 atoms): 160 s on one shared H100.", "relaxations with a learned potential, and not DFT (169 atoms): 2 s on one shared H100.", "rev-vdW-DF2 relaxation of a slab in our DFT code, 4 runs (169 atoms): 235 to 393 s each on 16 vCPUs (AMD EPYC).", "rev-vdW-DF2 single point on a slab in our DFT code, with a search for lower electronic states, 3 runs (169 to 175 atoms): 89 to 1,796 s each on 16 vCPUs (AMD EPYC, Intel Xeon).", "a search for a fragment's poses with the learned potential PET-MAD (105 atoms): 317 s on 16 vCPUs (Intel Xeon).", "a search for a step's saddles with the learned potential PET-MAD, 2 runs (105 to 175 atoms): 1,142 to 1,215 s each on 16 vCPUs (Intel Xeon).", "a search for a fragment's poses among spectators with the learned potential PET-MAD (175 atoms): 1,280 s on 16 vCPUs (Intel Xeon).", "rev-vdW-DF2 search for a saddle and its ends in our DFT code, with the learned potential PET-MAD choosing the steps (175 atoms): 4,968 s on 16 vCPUs (Intel Xeon).", "r²SCAN+rVV10 single point on a slab in our DFT code, with a search for lower electronic states, 2 runs (169 to 175 atoms): 368 to 481 s each on 16 vCPUs (AMD EPYC, Intel Xeon).", "optB88-vdW single point on a slab in our DFT code, with a search for lower electronic states, 2 runs (169 to 175 atoms): 101 to 103 s each on 16 vCPUs (AMD EPYC).", "RPBE single point on a slab in our DFT code, with a search for lower electronic states, 2 runs (169 to 175 atoms): 87 to 171 s each on 16 vCPUs (Intel Xeon).", "rev-vdW-DF2 force constants of an adsorbate by finite differences in our DFT code (175 atoms): 1,296 s on 16 vCPUs (AMD EPYC)."]}